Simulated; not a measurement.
{"formula": "MoF5", "space_group": "Pbcm", "property": "band gap and magnetic moments under pressure", "method": {"name": "r²SCAN+U+rVV10 (U = 2.7 eV on Mo), from cells of slightly less and more volume with the shape and atoms relaxed, at 0 K", "program": "dft", "known_error": "In our tests of r²SCAN on nine mostly stiff crystals without moments, the gap's dE/d ln V was on average 1.0 eV from the measured one and its dE/dP 7 meV per GPa, though a soft crystal's error per GPa can be many times that, and those tests say nothing of a magnet's slopes."}, "notes": ["Its molecules, chains or layers are only weakly bound to one another, so the modulus, and any slope per GPa, is rough.", "The remaining notes are on the crystal's structure and ground state.", "r²SCAN+U+rVV10 can choose the wrong magnetic order, or give one to a crystal that really has none.", "A U can give moments to a compound with one d electron that really has none, as it does the metal SrVO₃, and VO₂, whose ions really pair."], "caution": "Some of these results are doubtful; see the notes after them.", "values": {"gap_slope_with_pressure_meV_per_GPa": -19.0, "gap_slope_with_log_volume_eV": 0.28, "least_direct_gap_slope_with_log_volume_eV": 0.27, "log_moment_slope_with_log_volume": 0.03, "hydrostatic_bulk_modulus_GPa": 14.7}, "structure": {"cell": {"a": 7.585, "b": 7.787, "c": 5.902}, "sites": [["Mo", "4d", 0.2402, 0.0869, 0.25], ["F", "4c", 0.1498, 0.25, 0], ["F", "4d", 0.0106, 0.02, 0.25], ["F", "4d", 0.4243, 0.235, 0.25], ["F", "8e", 0.3168, 0.5568, 0.5233]], "relaxed_in": "r²SCAN+U+rVV10 (U = 2.7 eV on Mo)", "starting_structure": "a guess, made by putting other elements into another crystal's structure, and relaxing or resizing it with learned potentials"}, "ground_state": {"method": "r²SCAN+U+rVV10", "program": "dft", "energy_above_hull_meV_per_atom": 9, "band_gap_eV": 1.89, "magnetic_order": "antiferromagnetic"}, "notes_on_the_results": {"notes": ["With 2% less and more volume (steps of 0.02 in ln V), and the shape and atoms relaxed, in the same magnetic order, the pressure changes by +0.33 and −0.26 GPa, which is a bulk modulus of 14.7 GPa. Each 1% of volume changes a by 0.50%, b by 0.38% and c by 0.11%.", "The r²SCAN+U+rVV10 gap changes by −6 meV when squeezed and by +6 meV when stretched, so dE/d ln V is 0.28 eV and dE/dP is −19.0 meV per GPa.", "The gap stays direct, so the least direct gap has nearly the same slope.", "The integral of the spin density's size, which is 0.19 μB per atom, changes by −0.07% when squeezed and by +0.06% when stretched, so d ln m/d ln V is 0.03.", "A slope of under 1 eV in the volume is within the method's error, so even its sign is unsure.", "The remaining notes are on the crystal's structure and ground state.", "The crystal lies 9 meV per atom above another structure of this formula, one from the Materials Project in space group C2/m.", "The gap in r²SCAN+U+rVV10 may be too narrow, but a U on Mo or W can also open a gap in a crystal that is really a metal."]}, "run_times": {"this_property": ["r²SCAN+U+rVV10 relaxation in a fixed cell, 6 runs (24 atoms, 120 k-points, spin-polarised): from 46 s (3 steps) to 85 s (6 steps) on 16 vCPUs (AMD EPYC), summing to 7.0 min.", "r²SCAN+U+rVV10 single point with band energies, 3 runs (24 atoms, 120 k-points, spin-polarised): from 36 s (bands at 33 k-points) to 40 s (bands at 49 k-points) on 16 vCPUs (AMD EPYC), summing to 1.9 min.", "Together these used 2.4 vCPU-hours."]}}